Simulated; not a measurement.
{"formula": "ZnS", "space_group": "P3m1", "property": "band gap", "method": {"name": "HSE06, without phonons or spin–orbit coupling, but for the values that name the coupling", "program": "dft", "known_error": "In our tests on 150 semiconductors to which it gave 1 to 4 eV, HSE06 missed the measured gap by 0.3 eV on average, and was up to about 1 eV too narrow in ionic ones."}, "structure": {"cell": {"a": 3.81, "c": 56.043}, "sites": [["Zn", "1a", 0, 0, 0], ["Zn", "1a", 0, 0, 0.1112], ["Zn", "1a", 0, 0, 0.2224], ["Zn", "1a", 0, 0, 0.389], ["Zn", "1a", 0, 0, 0.5002], ["Zn", "1a", 0, 0, 0.6667], ["Zn", "1a", 0, 0, 0.8334], ["Zn", "1b", "1/3", "2/3", 0.0556], ["Zn", "1b", "1/3", "2/3", 0.2779], ["Zn", "1b", "1/3", "2/3", 0.4446], ["Zn", "1b", "1/3", "2/3", 0.6112], ["Zn", "1b", "1/3", "2/3", 0.7778], ["Zn", "1b", "1/3", "2/3", 0.889], ["Zn", "1c", "2/3", "1/3", 0.1668], ["Zn", "1c", "2/3", "1/3", 0.3334], ["Zn", "1c", "2/3", "1/3", 0.5557], ["Zn", "1c", "2/3", "1/3", 0.7223], ["Zn", "1c", "2/3", "1/3", 0.9445], ["S", "1a", 0, 0, 0.0696], ["S", "1a", 0, 0, 0.1808], ["S", "1a", 0, 0, 0.3473], ["S", "1a", 0, 0, 0.4585], ["S", "1a", 0, 0, 0.6251], ["S", "1a", 0, 0, 0.7917], ["S", "1a", 0, 0, 0.9584], ["S", "1b", "1/3", "2/3", 0.0139], ["S", "1b", "1/3", "2/3", 0.2363], ["S", "1b", "1/3", "2/3", 0.4029], ["S", "1b", "1/3", "2/3", 0.5696], ["S", "1b", "1/3", "2/3", 0.7361], ["S", "1b", "1/3", "2/3", 0.8473], ["S", "1c", "2/3", "1/3", 0.1251], ["S", "1c", "2/3", "1/3", 0.2918], ["S", "1c", "2/3", "1/3", 0.514], ["S", "1c", "2/3", "1/3", 0.6806], ["S", "1c", "2/3", "1/3", 0.9029]], "relaxed_in": "r²SCAN", "starting_structure": "a calculated one from the Materials Project"}, "values": {"band_gap_eV": 3.39, "gap_type": "direct", "valence_top_at": "Γ", "conduction_bottom_at": "Γ", "least_direct_gap_eV": 3.39, "band_gap_with_spin_orbit_eV": 3.37}, "measured": ["Measured on ZnS (phase not stated): band gap 3.8 eV (n-type).", "Measured on ZnS (β, F-43m): band gap 3.54 eV (300 K).", "Measured on ZnS (phase not stated): band gap 3.6 eV (300 K).", "Measured on ZnS (sphalerite, F-43m): band gap 3.54 eV (298 K).", "Measured on ZnS (phase not stated): band gap 3.8 eV (direct).", "Measured on ZnS (zinc blende, F-43m): band gap 3.68 eV (direct, bulk)."], "ground_state": {"method": "r²SCAN", "program": "dft", "energy_above_hull_meV_per_atom": 0, "band_gap_eV": 2.72, "magnetic_order": "none"}, "notes_on_the_results": {"notes": ["The gap with spin–orbit coupling is HSE06's, less the 0.02 eV that the coupling takes from the gap in r²SCAN on this structure."]}, "run_times": {"this_property": ["HSE06 single point with band energies (36 atoms, 36 k-points, bands at 1 k-point): 57 s on 32 vCPUs (AMD EPYC).", "r²SCAN+SOC single point with band energies (36 atoms, 36 k-points, with a search for the band edges over many further k-points): 3.1 min on 16 vCPUs (AMD EPYC).", "Together these used 81 vCPU-minutes.", "Of these, the runs added for a study of the band edges with spin–orbit coupling (methods run: r²SCAN+SOC) used 50 vCPU-minutes.", "A calculation may also rest on runs that weren't added for it."]}}